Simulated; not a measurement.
{"formula": "La2MgTiO6", "space_group": "C2/m", "property": "effective masses", "method": {"name": "r²SCAN without spin–orbit coupling or phonons, as the bare bands' conductivity masses, averaged over each edge's carriers at 300 K", "program": "The DFT code and BoltzTraP2 26.3.1", "known_error": "In our tests against HSE06 with spin–orbit coupling, r²SCAN's mean masses were 8% off for the electrons of 12 semiconductors and 13% off for the holes of nine, which were mostly too light."}, "notes": ["A carrier's mass is the harmonic mean over directions.", "The distance to the next band is the least at one k-point, among the states within 0.1 eV of the edge.", "Coordinates of k are in the reciprocal axes of the conventional cell.", "The remaining notes are on the crystal's structure and ground state.", "In a wide-gap oxide of Ti, V, Nb, Ta, Mo or W, the gap in r²SCAN is typically 0 to 15% below the measured edge of absorption, by our tests."], "structure": {"cell": {"a": 9.626, "b": 5.537, "c": 5.593, "beta": 125.38}, "sites": [["La", "4i", 0.2505, 0, 0.7419], ["Mg", "2a", 0, 0, 0], ["Ti", "2d", 0, 0.5, 0.5], ["O", "4i", 0.2575, 0, 0.1733], ["O", "8j", 0.0459, 0.2548, 0.303]], "relaxed_in": "r²SCAN", "starting_structure": "a calculated one from the Alexandria database"}, "values": {"electron_mass_mₑ": 2.5, "electron_masses_by_direction_mₑ": {"along b": 1.5, "at 14° from c": 2.3, "at 14° from the normal to the bc plane": 7.8}, "electron_density_of_states_mass_mₑ": 3.3, "effective_density_of_conduction_states_at_300_K_per_cm3": 1.5e+20, "conduction_bottom_at": "zone-boundary point k = (1, 0, 0)", "distance_to_the_next_conduction_band_eV": 0.2, "hole_mass_mₑ": 2.0, "hole_masses_by_direction_mₑ": {"along b": 1.0, "at 16° from the normal to the bc plane": 3.0, "at 16° from c": 5.8}, "hole_density_of_states_mass_mₑ": 2.8, "effective_density_of_valence_states_at_300_K_per_cm3": 1.2e+20, "valence_top_at": "Γ", "distance_to_the_next_valence_band_eV": 0.01}, "ground_state": {"method": "r²SCAN", "program": "dft", "energy_above_hull_meV_per_atom": 5, "magnetic_order": "none"}, "notes_on_the_results": {"notes": ["The remaining notes are on the crystal's structure and ground state.", "The crystal lies 5 meV per atom above another structure of this formula, a measured one (COD 1521493) in space group P2_1/c."]}, "run_times": {"this_property": ["r²SCAN single point with band energies (10 atoms, 4×4×4 k-mesh, bands at 121 k-points): 11 s on 4 vCPUs (AMD EPYC).", "r²SCAN single point with band energies, 4 runs (10 atoms, 4×4×4 k-mesh): from 6 s (bands at 256 k-points) to 9 s (bands at 320 k-points) on 16 vCPUs (AMD EPYC), summing to 30 s.", "BoltzTraP2, band interpolation and Boltzmann transport (10 atoms, 7 bands, 635 irreducible k-points): 15 s on 4 vCPUs (AMD EPYC).", "Together these used 9.7 vCPU-minutes."]}}